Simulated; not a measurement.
{"formula": "FrZnCmSe3", "space_group": "Cmcm", "property": "relaxed structure and formation energy", "method": {"name": "r²SCAN+rVV10", "program": "dft", "known_error": "On compounds of Pa to Cm in our tests, with or without rVV10, it missed over 50 measured formation enthalpies by 0.07 to 0.08 eV per atom and 147 volumes by 2.2% on average."}, "notes": ["DFT took every step of the relaxation. No distortion of lower symmetry was looked for, except any that an order of spins or orbitals brings, so the crystal may be unstable against one.", "The values with spin–orbit coupling rest on a further run, with no atom moved and the spins started along c. All the others leave it out. With Pa to Cm we haven't tested the coupling's effect on the formation energy against measurement, and it can differ much between functionals and between programs.", "The hull is built from a list of measured and predicted phases of these elements, in the same method. Most of those were relaxed by a learned potential and then loosely by DFT, which in a few left the potential's cell as it was.", "The density takes Cm's mass number as 247.", "A label such as Se1 counts that element's sites, in the structure's order.", "Our list of phases has no other structure of this formula, so none was compared.", "Nearly all the compounds of Cm and Fr from which the hull is built are copies of like elements' compounds, so a missing competing phase is likelier than usual.", "Francium and curium have no stable isotopes, so this crystal is radioactive.", "Its gap is called direct or indirect in the zone of the magnetic cell, which is twice as large as the crystal's primitive cell and folds its bands.", "The gap in r²SCAN+rVV10 is typically 20 to 30% too narrow, by our tests.", "With spin–orbit coupling a gap in r²SCAN+rVV10 is usually too narrow, so it needn't be nearer the real one than the gap without.", "r²SCAN+rVV10 can choose the wrong magnetic order, or give one to a crystal that really has none."], "caution": "Some of these results are doubtful; see the notes after them.", "structure": {"cell": {"a": 4.196, "b": 16.098, "c": 11.111}, "sites": [["Fr", "4c", 0, 0.2604, 0.25], ["Zn", "4c", 0, 0.5412, 0.25], ["Cm", "4a", 0, 0, 0], ["Se", "4c", 0, 0.9482, 0.25], ["Se", "8f", 0, 0.3815, 0.5621]], "relaxed_in": "r²SCAN+rVV10", "before_relaxation": {"source": "a guess, made by putting other elements into another crystal's structure, with its cell estimated from like compounds, by learned potentials and a fit to DFT's volumes", "space_group": "Cmcm", "cell": {"a": 4.255, "b": 16.224, "c": 11.303}, "sites": [["Fr", "4c", 0, 0.2584, 0.25], ["Zn", "4c", 0, 0.5395, 0.25], ["Cm", "4a", 0, 0, 0], ["Se", "4c", 0, 0.946, 0.25], ["Se", "8f", 0, 0.3822, 0.5631]]}}, "values": {"formation_energy_eV_per_atom": -1.567, "energy_above_hull_meV_per_atom": 0, "band_gap_eV": 2.45, "gap_is_direct": true, "least_direct_gap_eV": 2.45, "density_g_per_cm3": 6.84, "volume_Å3_per_atom": 31.27, "magnetic_order": "antiferromagnetic", "kind_of_order_is_decided_in_this_method": true, "net_moment_μB_per_formula_unit": 0.0, "formation_energy_with_spin_orbit_eV_per_atom": -1.557, "band_gap_with_spin_orbit_eV": 2.26, "dimensions_of_bonding": 3, "is_polar": false, "nearest_neighbours_Å": {"Zn–Se": 2.43, "Cm–Se": 2.9, "Fr–Se": 3.68}, "neighbours": {"Fr": "8 Se (2 at 3.68, 4 at 3.74 and 2 at 3.98 Å)", "Zn": "4 Se (2 at 2.43 and 2 at 2.58 Å) [ZnSe₄ tetrahedron, angles 107 to 118°]", "Cm": "6 Se (2 at 2.90 and 4 at 2.92 Å) [CmSe₆ octahedron]", "Se1": "2 Zn at 2.58 Å (109° apart), 2 Cm at 2.90 Å and 2 Fr at 3.68 Å", "Se2": "1 Zn at 2.43 Å, 2 Cm at 2.92 Å and 3 Fr (2 at 3.74 and 1 at 3.98 Å)"}, "shortest_distances_of_other_pairs_Å": {"Zn–Cm": 3.54}, "lowest_mixture_of_other_formulas": [{"formula": "FrCmSe2", "space_group": "P6_3/mmc", "share_of_atoms": 0.667, "formation_energy_eV_per_atom": -1.897, "structure_is_by_analogy": true}, {"formula": "ZnSe", "space_group": "F-43m", "share_of_atoms": 0.333, "formation_energy_eV_per_atom": -0.828, "structure_is_from": "the Materials Project"}], "energy_above_that_mixture_meV_per_atom": -26}, "notes_on_the_results": {"notes": ["Through its 4 Se, Zn shares edges with 4 Cm, and corners with 2 Zn (Zn–Se–Zn 109°). Through its 6 Se, Cm shares edges with 4 Zn and 2 Cm, and corners with 2 Cm (Cm–Se–Cm 147°). That count leaves out Fr.", "The formation energy is relative to bcc Fr (a calculated form, as the solid has never been made), hcp Zn, antiferromagnetic distorted double hcp Cm and trigonal Se.", "The relaxed crystal is itself among the listed phases, one built by analogy with a form of CsSmZnSe₃.", "Its band edges weren't searched for again with spin–orbit coupling, so its gap with that may be too wide."]}, "run_times": {"relaxation_and_ground_state": ["r²SCAN+rVV10 single point, 10 runs (spin-polarised): from 55 s (12 atoms, 20 k-points, light settings) to 3.5 min (24 atoms, 10 k-points, light settings) on 4 vCPUs (Intel Xeon), summing to 20 min.", "r²SCAN+rVV10 single point, 6 runs (spin-polarised): from 22 s (24 atoms, 12 k-points, light settings) to 3.3 min (24 atoms, 72 k-points) on 16 vCPUs, summing to 6.4 min.", "r²SCAN+rVV10 single point (24 atoms, 60 k-points, spin-polarised): 7.2 min on 32 vCPUs (Intel Xeon).", "r²SCAN+rVV10 relaxation (12 atoms, 24 k-points, spin-polarised, 7 steps): 1.9 min on 16 vCPUs (Intel Xeon).", "r²SCAN+rVV10 single point with band energies, 3 runs (24 atoms, spin-polarised): from 97 s (8 k-points, bands at 10 k-points) to 5.9 min (72 k-points, bands at 59 k-points) on 16 vCPUs (Intel Xeon), summing to 10 min.", "r²SCAN+rVV10+SOC single point with band energies (24 atoms, 8 k-points, bands at 10 k-points): 13 min on 16 vCPUs (Intel Xeon).", "Together these used 14 vCPU-hours."]}}